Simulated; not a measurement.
{"formula": "Ti2TaCu6", "space_group": "P6/mmm", "property": "relaxed structure and formation energy", "method": {"name": "r²SCAN", "program": "dft", "known_error": "On alloys and other crystals with few anions or none in our tests, it missed measured formation enthalpies by 0.05 eV per atom and volumes by 1.5% on average. Its competing phases and elements may have used any of our builds. Put on one zero, their energies agreed within 0.13 meV per atom in nine of ten, but about one magnetic run in fifty ended in another state."}, "notes": ["A learned potential took the relaxation's first steps, and DFT finished it. No distortion of lower symmetry was looked for, except any that an order of spins or orbitals brings, so the crystal may be unstable against one.", "The values with spin–orbit coupling rest on a further run, with no atom moved. All the others leave it out.", "The hull is built from a list of measured and predicted phases of these elements, in the same method. Most of those were relaxed by a learned potential and then loosely by DFT, which in a few left the potential's cell as it was.", "In our tests the cohesive energies of 22 transition metals missed by 0.4 eV per atom on average, and a compound carries its elements' errors in proportion.", "The states at the Fermi level are averaged over about 0.1 eV.", "The formation energy is relative to ω-Ti (lower in r²SCAN than its usual form), bcc Ta and fcc Cu.", "Our list of phases has no other structure of this formula, so none was compared."], "values": {"formation_energy_eV_per_atom": -0.07, "energy_above_hull_meV_per_atom": 25, "cohesive_energy_eV_per_atom": 4.59, "band_gap_eV": 0.0, "states_at_fermi_level_per_eV_per_atom": 0.45, "unenhanced_sommerfeld_coefficient_mJ_per_K2_per_mol_of_atoms": 1.05, "density_g_per_cm3": 9.22, "volume_Å3_per_atom": 13.16, "magnetic_order": "none", "formation_energy_with_spin_orbit_eV_per_atom": -0.068, "band_gap_with_spin_orbit_eV": 0.0, "states_at_fermi_level_with_spin_orbit_per_eV_per_atom": 0.44, "dimensions_of_bonding": 3, "is_polar": false, "nearest_neighbours_Å": {"Cu–Cu": 2.42, "Ta–Ta": 2.56, "Ti–Ti": 2.56}, "neighbours": {"Ti": "2 Ti at 2.56 Å and 12 Cu at 2.75 Å", "Ta": "2 Ta at 2.56 Å and 12 Cu at 2.76 Å", "Cu": "5 Cu (1 at 2.42, 2 at 2.45 and 2 at 2.56 Å), 4 Ti at 2.75 Å and 2 Ta at 2.76 Å"}, "lowest_mixture_of_other_formulas": [{"formula": "TiCu4", "space_group": "Pnma", "share_of_atoms": 0.556, "formation_energy_eV_per_atom": -0.091, "structure_is_from": "the Materials Project"}, {"formula": "TiCu2", "space_group": "Cmcm", "share_of_atoms": 0.333, "formation_energy_eV_per_atom": -0.129, "structure_is_from": "the Materials Project"}, {"formula": "Ta", "space_group": "P-42_1m", "share_of_atoms": 0.111, "formation_energy_eV_per_atom": -0.01, "lies_below_the_elements_reference": true, "structure_is_from": "the Materials Project"}], "energy_above_that_mixture_meV_per_atom": 25}, "structure": {"cell": {"a": 7.312, "c": 2.559}, "sites": [["Ti", "2c", "1/3", "2/3", 0], ["Ta", "1a", 0, 0, 0], ["Cu", "6k", 0.3347, 0, 0.5]], "relaxed_in": "r²SCAN", "before_relaxation": {"source": "a calculated one from the Alexandria database", "space_group": "P6/mmm", "cell": {"a": 7.387, "c": 2.583}, "sites": [["Ti", "2c", "1/3", "2/3", 0], ["Ta", "1a", 0, 0, 0], ["Cu", "6k", 0.3344, 0, 0.5]]}}, "notes_on_the_results": {"notes": ["The relaxed crystal is itself among the listed phases, one from Alexandria.", "No lower state came from starting with parallel or opposed spins."]}, "run_times": {"relaxation_and_ground_state": ["The learned potential PET-MAD, first guess at the structure, which DFT may not use (9 atoms): 12 s on 4 vCPUs (AMD EPYC).", "r²SCAN single point, 10 runs: from 7 s (9 atoms, 350 k-points, light settings) to 63 s (18 atoms, 175 k-points, spin-polarised, light settings) on 4 vCPUs (AMD EPYC), summing to 3.9 min.", "r²SCAN single point (18 atoms, 252 k-points, spin-polarised, light settings): 23 s on 16 vCPUs (AMD EPYC).", "r²SCAN relaxation (9 atoms, 350 k-points, 6 steps): 16 s on 4 vCPUs (AMD EPYC).", "r²SCAN single point with band energies (9 atoms, 540 k-points, bands at 180 k-points): 8 s on 16 vCPUs (AMD EPYC).", "r²SCAN single point with density of states (9 atoms, 176 k-points, 1,408-point k-mesh for the density of states): 15 s on 4 vCPUs (AMD EPYC).", "r²SCAN+SOC single point with density of states (9 atoms, 176 k-points, 1,408-point k-mesh for the density of states): 17 s on 16 vCPUs (Intel Xeon).", "Together these used 31 vCPU-minutes."]}}